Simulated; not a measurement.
{"formula": "RaGa2Te4", "space_group": "I422", "property": "relaxed structure and formation energy", "method": {"name": "r²SCAN+rVV10", "program": "dft", "known_error": "On compounds with a large volume per atom in our tests, it missed measured formation enthalpies by 0.06 eV per atom and volumes by 1.7% on average."}, "notes": ["A learned potential took the relaxation's first steps, and DFT finished it. No distortion of lower symmetry was looked for, except any that an order of spins or orbitals brings, so the crystal may be unstable against one.", "The values with spin–orbit coupling rest on a further run, with no atom moved. All the others leave it out.", "The hull is built from a list of measured and predicted phases of these elements, in the same method. Most of those were relaxed by a learned potential and then loosely by DFT, which in a few left the potential's cell as it was.", "The formation energy is relative to bcc Ra, α-Ga and trigonal Te.", "Nearly all the compounds of Ra from which the hull is built are copies of like elements' compounds, so a missing competing phase is likelier than usual.", "Radium has no stable isotope, so this crystal is radioactive.", "Without spin–orbit coupling, a narrow gap in r²SCAN+rVV10 of a compound of Sb, Te, Hg or Tl can be too wide as well as too narrow.", "With spin–orbit coupling a gap in r²SCAN+rVV10 is usually too narrow, so it needn't be nearer the real one than the gap without."], "values": {"formation_energy_eV_per_atom": -0.9, "energy_above_hull_meV_per_atom": 6, "cohesive_energy_eV_per_atom": 3.44, "band_gap_eV": 0.88, "gap_is_direct": false, "least_direct_gap_eV": 1.15, "density_g_per_cm3": 5.73, "volume_Å3_per_atom": 36.27, "magnetic_order": "none", "formation_energy_with_spin_orbit_eV_per_atom": -0.892, "band_gap_with_spin_orbit_eV": 0.61, "least_direct_gap_with_spin_orbit_eV": 1.14, "dimensions_of_bonding": 3, "is_polar": false, "nearest_neighbours_Å": {"Ga–Te": 2.64, "Ra–Te": 3.65}, "neighbours": {"Ra": "8 Te at 3.65 Å", "Ga": "4 Te at 2.64 Å [GaTe₄ tetrahedron, angles 101 to 114°]", "Te": "2 Ga at 2.64 Å (79° apart) and 2 Ra at 3.65 Å"}, "shortest_distances_of_other_pairs_Å": {"Ga–Ga": 3.37}, "lowest_mixture_of_other_formulas": [{"formula": "RaGa4Te7", "space_group": "Pmn2_1", "share_of_atoms": 0.686, "formation_energy_eV_per_atom": -0.681, "structure_is_by_analogy": true}, {"formula": "Ra3Ga2Te6", "space_group": "C2/c", "share_of_atoms": 0.314, "formation_energy_eV_per_atom": -1.284, "structure_is_by_analogy": true}], "energy_above_that_mixture_meV_per_atom": -29}, "structure": {"cell": {"a": 8.681, "c": 6.738}, "sites": [["Ra", "2a", 0, 0, 0], ["Ga", "4c", 0, 0.5, 0], ["Te", "8j", 0.1655, 0.6655, 0.25]], "relaxed_in": "r²SCAN+rVV10", "before_relaxation": {"source": "a calculated one, made by putting other elements into a structure from the Materials Project or the Crystallography Open Database, with its cell estimated from like compounds, by learned potentials and a fit to DFT's volumes", "space_group": "I422", "cell": {"a": 8.77, "c": 6.855}, "sites": [["Ra", "2a", 0, 0, 0], ["Ga", "4c", 0, 0.5, 0], ["Te", "8j", 0.1628, 0.6628, 0.25]]}}, "notes_on_the_results": {"notes": ["Through its 8 Te, Ra shares edges with 4 Ga, and corners with 8 Ra and 8 Ga. Through its 4 Te, Ga shares edges with 2 Ra and 2 Ga, and corners with 4 Ra.", "The crystal lies 6 meV per atom above another structure of this formula, one built by analogy with a form of BaAl₂Te₄, in space group P4/nbm. That structure has a formation energy of −0.906 eV per atom and 36.3 Å³ per atom, and is listed with 14 atoms in its primitive cell. On its own mesh of k-points, that structure's gap is 0.9 eV in r²SCAN+rVV10 (a full calculation, which looks between those k-points, may find it up to 1 eV narrower, or closed).", "The relaxed crystal is itself among the listed phases, one built by analogy with a form of BaGa₂Te₄.", "No moments survive from a start with parallel spins.", "The band gap is indirect, from Γ to the zone-boundary point k = (1, 0, 0). The least direct gap lies at the zone-boundary point k = (1, 0, 0). Here k is in the reciprocal axes of the conventional cell."]}, "run_times": {"relaxation_and_ground_state": ["The learned potential PET-MAD, first guess at the structure, which DFT may not use (7 atoms): 10 s on 4 vCPUs (Intel Xeon).", "r²SCAN+rVV10 single point, 2 runs (7 atoms): 22 s (45 k-points) and 48 s (32 k-points, spin-polarised) on 4 vCPUs (Intel Xeon).", "r²SCAN+rVV10 relaxation (7 atoms, 96 k-points, 8 steps): 3.3 min on 4 vCPUs (Intel Xeon).", "r²SCAN+rVV10 relaxation (7 atoms, 192 k-points, 2 steps): 18 s on 16 vCPUs (AMD EPYC).", "r²SCAN+rVV10 single point with band energies, 2 runs (7 atoms, 96 k-points): 20 s (bands at 6 k-points) and 57 s (bands at 59 k-points) on 4 vCPUs (Intel Xeon).", "r²SCAN+rVV10+SOC single point with band energies, 2 runs (7 atoms, 45 k-points): 20 s (bands at 9 k-points) and 58 s (with a search for the band edges over many further k-points) on 16 vCPUs (AMD EPYC).", "Together these used 49 vCPU-minutes."]}}